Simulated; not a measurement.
{"formula": "CaNp(PO4)2", "space_group": "C2", "property": "relaxed structure and formation energy", "method": {"name": "r²SCAN", "program": "dft", "known_error": "On compounds of Pa to Cm in our tests, with or without rVV10, it missed over 50 measured formation enthalpies by 0.07 to 0.08 eV per atom and 147 volumes by 2.2% on average."}, "notes": ["A learned potential took the relaxation's first steps, and DFT finished it. No distortion of lower symmetry was looked for, except any that an order of spins or orbitals brings, so the crystal may be unstable against one.", "The values with spin–orbit coupling rest on a further run, with no atom moved and the spins started along c. All the others leave it out. With Pa to Cm we haven't tested the coupling's effect on the formation energy against measurement, and it can differ much between functionals and between programs.", "The hull is built from a list of measured and predicted phases of these elements, in the same method. Most of those were relaxed by a learned potential and then loosely by DFT, which in a few left the potential's cell as it was.", "In our tests the cohesive energies of Th to Cm missed by up to 1 eV per atom.", "A label such as O1 counts that element's sites, in the structure's order.", "A partly filled 5f shell has several states in r²SCAN, and a calculation can end in one that is up to 0.1 eV per atom above the lowest, with another gap and another ranking of the magnetic orders.", "The moments on neptunium are the spins alone, without the orbital moment, which opposes the spin and is usually as large or larger. The real moments on neptunium, and their order, may be quite different, or they may vanish.", "Neptunium has no stable isotope, so this crystal is radioactive.", "With spin–orbit coupling a gap in r²SCAN is usually too narrow, so it needn't be nearer the real one than the gap without.", "r²SCAN can choose the wrong magnetic order, or give one to a crystal that really has none."], "caution": "Some of these results are doubtful; see the notes after them.", "values": {"formation_energy_eV_per_atom": -3.011, "energy_above_hull_meV_per_atom": 36, "cohesive_energy_eV_per_atom": 6.01, "band_gap_eV": 1.4, "gap_is_direct": false, "least_direct_gap_eV": 1.43, "density_g_per_cm3": 5.14, "volume_Å3_per_atom": 12.57, "magnetic_order": "ferromagnetic", "kind_of_order_is_decided_in_this_method": false, "net_moment_μB_per_formula_unit": 3.0, "formation_energy_with_spin_orbit_eV_per_atom": -3.011, "band_gap_with_spin_orbit_eV": 1.25, "dimensions_of_bonding": 3, "is_polar": true, "nearest_neighbours_Å": {"P–O": 1.5, "Np–O": 2.3, "Ca–O": 2.4}, "neighbours": {"Ca": "8 O at 2.40 to 2.56 Å [distorted CaO₈ triangular dodecahedron]", "Np": "8 O at 2.30 to 2.51 Å [NpO₈ triangular dodecahedron]", "P": "4 O at 1.50 to 1.57 Å", "O1 and O2": "1 P at 1.54 to 1.55 Å, 1 Np at 2.30 to 2.34 Å and 1 Ca at 2.49 to 2.56 Å", "O3": "1 P at 1.50 Å and 2 Ca at 2.40 and 2.54 Å", "O4": "1 P at 1.57 Å and 2 Np at 2.36 and 2.51 Å"}, "shortest_distances_of_other_pairs_Å": {"Ca–Np": 3.99}, "lowest_mixture_of_other_formulas": [{"formula": "Np2O(PO4)2", "space_group": "Cmce", "share_of_atoms": 0.542, "formation_energy_eV_per_atom": -3.029, "structure_is_by_analogy": true}, {"formula": "Ca2P2O7", "space_group": "P4_1", "share_of_atoms": 0.458, "formation_energy_eV_per_atom": -3.003}], "energy_above_that_mixture_meV_per_atom": 6}, "structure": {"cell": {"a": 7.527, "b": 5.018, "c": 7.984, "beta": 90.27}, "sites": [["Ca", "2a", 0, 0, 0], ["Np", "2b", 0, 0.9998, 0.5], ["P", "4c", 0.1134, 0.4371, 0.7501], ["O", "4c", 0.0513, 0.2517, 0.2641], ["O", "4c", 0.0622, 0.7329, 0.733], ["O", "4c", 0.2067, 0.3744, 0.9124], ["O", "4c", 0.2179, 0.3508, 0.5887]], "relaxed_in": "r²SCAN", "before_relaxation": {"source": "a calculated one from the Open Quantum Materials Database", "space_group": "C2", "cell": {"a": 7.507, "b": 5.061, "c": 7.927, "beta": 90.4}, "sites": [["Ca", "2a", 0, 0, 0], ["Np", "2b", 0, 0.9951, 0.5], ["P", "4c", 0.1131, 0.4364, 0.7518], ["O", "4c", 0.0527, 0.2509, 0.261], ["O", "4c", 0.061, 0.7315, 0.7351], ["O", "4c", 0.2094, 0.3728, 0.9151], ["O", "4c", 0.2156, 0.3543, 0.5858]]}}, "notes_on_the_results": {"notes": ["Through its 8 O, Ca shares edges with 2 Np and 2 P, and corners with 4 Ca and 4 P. Through its 8 O, Np shares edges with 2 Ca and 2 P, and corners with 4 Np and 4 P. Through its 4 O, P shares edges with 1 Ca and 1 Np, and corners with 2 Ca and 2 Np.", "The formation energy is relative to fcc Ca, α-Np, black P (measured enthalpies usually start from red P or else from white P, which lies higher) and O₂ molecules.", "The crystal lies 36 meV per atom above another structure of this formula, one from the Materials Project in space group P-1. That structure has a formation energy of −3.047 eV per atom and 11.6 Å³ per atom, and is listed with 24 atoms in its primitive cell. On its own mesh of k-points, that structure's gap is 1.6 eV in r²SCAN (a full calculation may find another magnetic order, and a gap that differs by about 1 eV).", "The magnetic order is undecided, since an order that lay near or below parallel spins in rougher runs has no final run on this structure.", "A distortion to a lower symmetry strains the crystal by up to 0.5% and shifts atoms by up to 0.05 Å, which is averaged out in the structure that is given. Before that averaging, Np has 8 O at 2.29 to 2.56 Å.", "The band gap is indirect, from the zone-boundary point k = (0.5, 0.5, 0) to Γ. Both edges of the gap belong to the majority spin. The least direct gap within one spin lies at the zone-boundary point k = (0.5, 0.5, 0). r²SCAN puts the filled 5f levels of neptunium too high and the empty ones too low, so the real gap may be much wider than r²SCAN's, as it was by 1.5 to 2 eV in our tests of three dioxides. Here k is in the reciprocal axes of the conventional cell."]}, "run_times": {"relaxation_and_ground_state": ["The learned potential PET-OMat, first guess at the structure, which DFT may not use (12 atoms): 8 s on 4 vCPUs (AMD EPYC).", "r²SCAN single point, 8 runs: from 24 s (12 atoms, 60 k-points, light settings) to 1.7 min (12 atoms, 108 k-points, spin-polarised, light settings) on 4 vCPUs (Intel Xeon), summing to 9.9 min.", "r²SCAN single point, 11 runs (spin-polarised): from 31 s (24 atoms, 54 k-points, light settings) to 12 min (24 atoms, 128 k-points) on 16 vCPUs, summing to 34 min.", "r²SCAN relaxation, 3 runs (spin-polarised): from 93 s (12 atoms, 64 k-points, 9 steps) to 23 min (24 atoms, 45 k-points, 11 steps) on 16 vCPUs (Intel Xeon), summing to 46 min.", "r²SCAN relaxation, with its SCF unconverged (24 atoms, 45 k-points, spin-polarised): 5.8 min on 16 vCPUs (Intel Xeon).", "r²SCAN single point with band energies, 2 runs (12 atoms, 256 k-points, spin-polarised): 4.4 min (bands at 67 k-points) and 6.3 min (bands at 229 k-points) on 16 vCPUs (Intel Xeon).", "r²SCAN single point with band energies (12 atoms, 48 k-points, bands at 21 k-points, spin-polarised): 4.1 min on 4 vCPUs (Intel Xeon).", "r²SCAN+SOC single point with band energies, 2 runs (12 atoms, 48 k-points): 2.0 min (bands at 21 k-points) and 4.2 min (with a search for the band edges over many further k-points) on 16 vCPUs.", "Together these used 28 vCPU-hours."]}}